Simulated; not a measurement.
{"formula": "SiC", "crystal": "4H-SiC", "space_group": "P6_3mc", "property": "how much a point defect lowers the lattice thermal conductivity", "of": {"defect": "Fe on Si's site", "site": "2b (0.3333, 0.6667, 0.25)", "charge": 2, "unpaired_electrons": 2, "guest's_distance_from_that_site_in_r²SCAN_Å": 0.01, "masses_amu": {"Fe": 55.8, "Si": 28.1}, "1e20_per_cm3_as_percent_of_the_atoms": 0.1}, "series": ["Defects on Si's site in 4H-SiC, at a charge of +2, as scatterers of heat", "Fe on Si's site in 4H-SiC, at each charge, as a scatterer of heat", "Fe on Si's site in different crystals, at a charge of +2, as a scatterer of heat"], "method": {"programs": "VASP 6.6.1 for the forces, phono3py 4.13 for three-phonon scattering and the Boltzmann equation, FourPhonon 1.3 for four-phonon scattering, and our own scripts for the sum over the three lowest branches, isotope scattering (by Tamura's formula), relaxations, force constants and T-matrix", "steps": ["The defect's spin and starting structure were taken from a separate search of ours in VASP, among several structures. By that search's energies in r²SCAN, set against HSE06's band edges, this is its stable charge for Fermi levels from 0 to 0.34 eV above the valence-band top, in a gap of 3.14 eV.", "It was relaxed in r²SCAN in supercells of 72 and 256 sites, and from r²SCAN's structure in HSE06 and in PBEsol in 72, each at that method's own lattice constants, in a uniform background charge, with its spin held. Since one k-point can distort a defect in the small supercell, r²SCAN relaxed it there with 3 symmetric ones, and the force that one alone then leaves was taken out of the other two methods' relaxations. Its distances and stretching constants are given for the large supercell in r²SCAN, and for the small one in the other two. ", "In each of those, force constants were calculated for the guest and its first neighbours, and for any far-moved or spin-bearing atoms and their neighbours, by moves of ±0.02 Å, with symmetry used for equivalent atoms. In r²SCAN's small supercell that was done for the nearest 17 atoms, out to about the second neighbours, and every method takes the outer ones' part from there. HSE06 and PBEsol take the change from the small supercell to the large one from r²SCAN. Further out, to about 8 Å, the change in the force constants comes from the defect's strain and the pure crystal's third-order constants.", "Each phonon's rate of scattering is the T-matrix's, which holds to all orders for one defect in an endless crystal (after Mingo and others, 2010). It's averaged over the defect's orientations, multiplied by the concentration, and added to the phonon's other rates. A rate that is given for a frequency is a weighted mean over the phonons within about 12% of it, each scaled to it as the fourth power (or within about 20% and as the square, for the pure crystal's). So near a sharp resonance it can be far from the rate at that very frequency. Mass and bonds interfere, so their separate parts don't add up to the whole. A resonance here is a frequency at which one scattering channel's phase shift rises through an odd multiple of π/2, where that channel scatters as strongly as it can. It may be sharp or very broad, and is counted only if the shift goes on by at least 0.1π before it falls back. The shifts are found with the crystal's spectrum smoothed over about 0.2% of its highest frequency, so a resonance that needs a sharper feature of that spectrum, such as a flat band's edge, isn't counted. In 200 tests on coarser grids of frequencies and wavevectors, 96% gave the same result within 3%. In the others the lowest resonance moved by up to 60%, or was found on only one grid.", "The pure crystal was relaxed in each method, at 0 K and with no thermal expansion. HSE06's was relaxed in r²SCAN with the hybrid's change in the forces and stress added, as found in a supercell of 72 atoms.", "Its harmonic force constants come from moving each atom by ±0.02 Å, in r²SCAN in a supercell of 256 atoms. HSE06's and PBEsol's are those, plus the method's own difference from r²SCAN in 72 atoms. Each supercell has one k-point, away from Γ, and a cutoff of 420 eV. The dipoles' long-range part has VASP's Born charges in PBEsol, and the electronic permittivity in r²SCAN from our DFT code. It's multiplied by 1.02 in HSE06 and 0.92 in PBEsol, as fitted to their distant force constants.", "Its third- and fourth-order constants were fitted to the forces in small, randomly shaken supercells, in r²SCAN and in PBEsol. HSE06 has no fit of its own. It takes r²SCAN's, with the third order multiplied by 1.03, the ratio of the two methods' cubic forces in one shaken supercell.", "The conductivity is the lattice's alone, with three-phonon, four-phonon and natural isotope scattering, and is a mean over directions unless one is named. Relaxation times were summed over a mesh of 3,703 wavevectors, except in the three lowest branches, which our own script summed over 6,000 distinct ones that crowd towards Γ. There the three- and four-phonon rates are interpolated, with the three-phonon ones near Γ calculated on meshes two and four times as fine. For longer waves than were calculated, both are taken to fall as the square of the frequency. What the full solution of the Boltzmann equation adds to the relaxation times' result was taken from a mesh of 1,125 wavevectors, and the tunnelling between branches was added."], "known_error": "This method missed our pass mark against measurements at 300 K. For 11 impurities that give few free carriers, r²SCAN's added thermal resistivity is typically off by a factor of 1.6, either way, where the mark was 1.5. The worst three are off by 2.5 to 3, and the conductivity itself typically by 22%. Of 21 pairs of their samples that differ clearly, 15 are in the right order. A twelfth impurity gave no result. It's much worse for dopants that give free carriers. For five in Si, 3C-SiC and GaN, the measured added resistivity is typically four times r²SCAN's, and can be far more, probably because the carriers' own scattering is left out. So these values aren't those of a crystal with that many free carriers. The change in the force constants is cut off beyond the nearest atoms, in every method alike. Against r²SCAN's own forces for a frozen sound wave, on ten dopants, that put the bonds' part of the scattering off by about 10% in the middle of the acoustic band, and by a typical factor of 1.5 (2.7 at worst) at the lowest frequencies tested, either way. Against published calculations of 12 defects, r²SCAN's added resistivity is within 40% for nine. For three shallow dopants it's about two to four times smaller than theirs, which we haven't explained."}, "results": {"r²SCAN": {"mean_conductivity_at_300_K_without_free_carriers_W_per_m_K": {"pure": 412, "1e17 per cm³": 411, "1e18 per cm³": 404, "1e19 per cm³": 355, "1e20 per cm³": 216, "1e21 per cm³": 90.7}, "defects_per_cm3_that_lower_it_by": {"a tenth": 6.5e+18, "half": 1.2e+20}, "with_1e20_defects_per_cm3": {"fall_at_300_K_percent": 48, "added_thermal_resistivity_at_300_K_m_K_per_kW": 2.2, "conductivity_at_300_K_with_part_of_the_scattering_W_per_m_K": {"the change of mass alone": 268, "the change of the bonds alone": 293}, "other_conductivities_W_per_m_K": {"across c, at 300 K": {"pure": 438, "with_defects": 221}, "along c, at 300 K": {"pure": 360, "with_defects": 206}, "at 200 K": {"pure": 898, "with_defects": 387}, "at 400 K": {"pure": 260, "with_defects": 153}, "at 600 K": {"pure": 150, "with_defects": 101}, "with boundaries that limit free paths to 20 nm, at 300 K": {"pure": 32.1, "with_defects": 24.4}, "with boundaries that limit free paths to 100 nm, at 300 K": {"pure": 93.8, "with_defects": 52.4}, "with boundaries that limit free paths to 1000 nm, at 300 K": {"pure": 233, "with_defects": 105}}, "below_which_half_of_the_heat_is_carried_by_relaxation_times_at_300_K": {"frequency_THz": {"pure": 5.1}, "free_path_nm": {"pure": 700}}, "mean_scattering_rates_of_phonons_at_300_K_per_ns": {"2 THz": {"by_the_defects": 0.2, "by_their_mass_alone": 0.076, "by_their_bonds_alone": 0.12, "in_the_pure_crystal": 1.9}, "3 THz": {"by_the_defects": 1.1, "by_their_mass_alone": 0.44, "by_their_bonds_alone": 0.57, "in_the_pure_crystal": 6.6}, "4 THz": {"by_the_defects": 4.1, "by_their_mass_alone": 1.8, "by_their_bonds_alone": 1.7, "in_the_pure_crystal": 6.6}, "6 THz": {"by_the_defects": 84, "by_their_mass_alone": 22, "by_their_bonds_alone": 7.8, "in_the_pure_crystal": 22}, "8 THz": {"by_the_defects": 130, "by_their_mass_alone": 100, "by_their_bonds_alone": 38, "in_the_pure_crystal": 30}, "12 THz": {"by_the_defects": 97, "by_their_mass_alone": 46, "by_their_bonds_alone": 69, "in_the_pure_crystal": 100}}}, "lowest_resonance": {"frequency_THz": 7.1}, "the_guest's_neighbours": [{"to": "4 C", "distance_Å": 1.89, "stretching_constant_eV_per_Å2": 9.1}], "Si's_neighbours_in_the_pure_crystal": [{"to": "4 C", "distance_Å": 1.89, "stretching_constant_eV_per_Å2": 10.0}], "principal_stiffnesses_against_moving_that_atom_alone_eV_per_Å2": {"Fe": [21.8, 21.9, 21.9], "Si in the pure crystal": [25.7, 26.5, 26.5]}}, "HSE06": {"mean_conductivity_at_300_K_without_free_carriers_W_per_m_K": {"pure": 454, "1e17 per cm³": 453, "1e18 per cm³": 442, "1e19 per cm³": 376, "1e20 per cm³": 214, "1e21 per cm³": 84.9}, "defects_per_cm3_that_lower_it_by": {"a tenth": 4.8e+18, "half": 8.4e+19}, "with_1e20_defects_per_cm3": {"fall_at_300_K_percent": 53, "added_thermal_resistivity_at_300_K_m_K_per_kW": 2.5, "conductivity_at_300_K_with_part_of_the_scattering_W_per_m_K": {"the change of mass alone": 289, "the change of the bonds alone": 283}, "other_conductivities_W_per_m_K": {"across c, at 300 K": {"pure": 482, "with_defects": 218}, "along c, at 300 K": {"pure": 396, "with_defects": 205}, "at 200 K": {"pure": 973, "with_defects": 369}, "at 400 K": {"pure": 287, "with_defects": 155}, "at 600 K": {"pure": 165, "with_defects": 104}, "with boundaries that limit free paths to 20 nm, at 300 K": {"pure": 33.0, "with_defects": 24.7}, "with boundaries that limit free paths to 100 nm, at 300 K": {"pure": 98.2, "with_defects": 52.5}, "with boundaries that limit free paths to 1000 nm, at 300 K": {"pure": 251, "with_defects": 102}}, "below_which_half_of_the_heat_is_carried_by_relaxation_times_at_300_K": {"frequency_THz": {"pure": 5.1}, "free_path_nm": {"pure": 820}}, "mean_scattering_rates_of_phonons_at_300_K_per_ns": {"2 THz": {"by_the_defects": 0.26, "by_their_mass_alone": 0.076, "by_their_bonds_alone": 0.17, "in_the_pure_crystal": 1.8}, "3 THz": {"by_the_defects": 1.5, "by_their_mass_alone": 0.44, "by_their_bonds_alone": 0.84, "in_the_pure_crystal": 6.0}, "4 THz": {"by_the_defects": 6.0, "by_their_mass_alone": 1.8, "by_their_bonds_alone": 2.6, "in_the_pure_crystal": 5.9}, "6 THz": {"by_the_defects": 180, "by_their_mass_alone": 22, "by_their_bonds_alone": 14, "in_the_pure_crystal": 20}, "8 THz": {"by_the_defects": 110, "by_their_mass_alone": 99, "by_their_bonds_alone": 80, "in_the_pure_crystal": 30}, "12 THz": {"by_the_defects": 100, "by_their_mass_alone": 46, "by_their_bonds_alone": 75, "in_the_pure_crystal": 91}}}, "lowest_resonance": {"frequency_THz": 6.6}, "the_guest's_neighbours": [{"to": "4 C", "distance_Å": 1.91, "stretching_constant_eV_per_Å2": 7.7}], "Si's_neighbours_in_the_pure_crystal": [{"to": "4 C", "distance_Å": 1.88, "stretching_constant_eV_per_Å2": 10.5}], "principal_stiffnesses_against_moving_that_atom_alone_eV_per_Å2": {"Fe": [18.7, 19.1, 19.1], "Si in the pure crystal": [26.4, 27.1, 27.1]}}, "PBEsol": {"mean_conductivity_at_300_K_without_free_carriers_W_per_m_K": {"pure": 415, "1e17 per cm³": 414, "1e18 per cm³": 407, "1e19 per cm³": 356, "1e20 per cm³": 211, "1e21 per cm³": 87.0}, "defects_per_cm3_that_lower_it_by": {"a tenth": 6.4e+18, "half": 1.1e+20}, "with_1e20_defects_per_cm3": {"fall_at_300_K_percent": 49, "added_thermal_resistivity_at_300_K_m_K_per_kW": 2.3, "conductivity_at_300_K_with_part_of_the_scattering_W_per_m_K": {"the change of mass alone": 268, "the change of the bonds alone": 290}, "other_conductivities_W_per_m_K": {"across c, at 300 K": {"pure": 440, "with_defects": 216}, "along c, at 300 K": {"pure": 363, "with_defects": 202}, "at 200 K": {"pure": 888, "with_defects": 369}, "at 400 K": {"pure": 262, "with_defects": 152}, "at 600 K": {"pure": 151, "with_defects": 101}, "with boundaries that limit free paths to 20 nm, at 300 K": {"pure": 31.6, "with_defects": 23.9}, "with boundaries that limit free paths to 100 nm, at 300 K": {"pure": 92.0, "with_defects": 50.9}, "with boundaries that limit free paths to 1000 nm, at 300 K": {"pure": 230, "with_defects": 103}}, "below_which_half_of_the_heat_is_carried_by_relaxation_times_at_300_K": {"frequency_THz": {"pure": 4.9}, "free_path_nm": {"pure": 850}}, "mean_scattering_rates_of_phonons_at_300_K_per_ns": {"2 THz": {"by_the_defects": 0.23, "by_their_mass_alone": 0.088, "by_their_bonds_alone": 0.14, "in_the_pure_crystal": 2.2}, "3 THz": {"by_the_defects": 1.3, "by_their_mass_alone": 0.53, "by_their_bonds_alone": 0.67, "in_the_pure_crystal": 6.0}, "4 THz": {"by_the_defects": 4.9, "by_their_mass_alone": 2.2, "by_their_bonds_alone": 2.0, "in_the_pure_crystal": 5.8}, "6 THz": {"by_the_defects": 120, "by_their_mass_alone": 30, "by_their_bonds_alone": 9.4, "in_the_pure_crystal": 23}, "8 THz": {"by_the_defects": 110, "by_their_mass_alone": 84, "by_their_bonds_alone": 49, "in_the_pure_crystal": 35}, "12 THz": {"by_the_defects": 110, "by_their_mass_alone": 40, "by_their_bonds_alone": 78, "in_the_pure_crystal": 100}}}, "lowest_resonance": {"frequency_THz": 6.8}, "the_guest's_neighbours": [{"to": "1 C", "distance_Å": 1.85, "stretching_constant_eV_per_Å2": 10.8}, {"to": "3 C", "distance_Å": 1.86, "stretching_constant_eV_per_Å2": 10.1}], "Si's_neighbours_in_the_pure_crystal": [{"to": "4 C", "distance_Å": 1.89, "stretching_constant_eV_per_Å2": 10.1}], "principal_stiffnesses_against_moving_that_atom_alone_eV_per_Å2": {"Fe": [23.0, 23.0, 23.1], "Si in the pure crystal": [24.6, 25.3, 25.3]}}}, "agreement": "At 300 K, 1e20 of these defects per cm³ lower the mean conductivity by 48% in r²SCAN, 53% in HSE06 and 49% in PBEsol. So the methods agree closely on the added resistivity, whose largest value is 1.12 times the smallest. Beside that of the Si that it replaces, the guest's mean stiffness is 17% lower in r²SCAN, 30% lower in HSE06 and 8% lower in PBEsol. In every method the changes of mass and of the bonds scatter about equally. The lowest resonance is at 7.1 THz in r²SCAN, 6.6 THz in HSE06 and 6.8 THz in PBEsol.", "structure": {"host": {"cell_in_Å": {"r²SCAN": {"a": 3.076, "c": 10.071}, "HSE06": {"a": 3.069, "c": 10.048}, "PBEsol": {"a": 3.079, "c": 10.08}}, "sites_in_r²SCAN": [["Si", "2a", 0.0, 0.0, 0.0], ["Si", "2b", 0.3333, 0.6667, 0.25], ["C", "2a", 0.0, 0.0, 0.1874], ["C", "2b", 0.3333, 0.6667, 0.4381]], "starting_structure": "a calculated one from the Alexandria database"}, "the_guest's_place_in_r²SCAN_as_fractions_of_the_cell": [0.335, 0.668, 0.249], "nearby_atoms_in_r²SCAN_in_Å_from_the_guest_with_x_along_a_and_y_in_the_plane_of_a_and_b": [["Fe", 0.0, 0.0, 0.0], ["C", 0.0, 0.0, 1.88], ["C", -0.01, -1.78, -0.63], ["C", -1.55, 0.88, -0.63], ["C", 1.55, 0.89, -0.63], ["Si", -1.53, 2.69, 0.03], ["Si", 1.57, -2.68, 0.03], ["Si", 3.1, -0.03, 0.03], ["Si", 1.52, 0.88, -2.56], ["Si", 1.52, 2.7, 0.03], ["Si", -3.1, -0.04, 0.03], ["Si", -0.01, -1.77, -2.56], ["Si", 0.0, -1.82, 2.52], ["Si", -1.53, 0.87, -2.56], ["Si", -1.58, 0.91, 2.52], ["Si", 1.57, 0.91, 2.53], ["Si", -1.58, -2.67, 0.03]]}, "notes": {"on all the methods": ["These values are for this defect alone, spread at random, with no clusters or precipitates. The higher concentrations may be far more than the crystal can dissolve.", "A charged defect comes with free carriers or with other defects that balance its charge, and their own scattering is left out, as is any heat that carriers conduct. For a shallow dopant, the free carriers can scatter more than the dopant does.", "The charge's pull on the ions is included only within the supercell. In 16 tests in r²SCAN, carrying it on to 11 Å by Coulomb's law typically raised the added resistivity by about 10% (from −4 to +21%), so it's probably a little low here, unless other charges screen that pull. The rates at the lowest frequencies typically rose by half, and at most nearly threefold, while some others fell. In 56 more tests it moved the lowest resonance by over 10% in about a tenth, and at most by a factor of two.", "Scattering by the defect's spin, or by its hopping between equivalent distortions, is left out.", "Spin–orbit coupling is left out.", "In r²SCAN, the added resistivity at 1e20 per cm³ changes by 2.3% without the finest mesh of wavevectors, by relaxation times, and by 3.5% if the second neighbours' own force constants come from the strain alone.", "In the small supercell, one k-point leaves a force of up to 0.26 eV/Å in r²SCAN on the structure that was relaxed with several. So the defect feels its periodic images strongly there, and the other methods' differences from r²SCAN are less sure.", "The pure crystal's own force constants and scattering rates were calculated once beforehand, in 392 core-hours, which the runs below leave out.", "VASP prints its BRMIX warning once in a charged cell's first, rough run, since that starts from neutral atoms' density. That one is harmless."], "on PBEsol": ["Its highest filled level lies only 0.35 eV below the lowest empty one of that spin. The force constants are sensitive to that gap, and phonons may also scatter by exciting the electrons, which is left out."]}, "run_times": ["r²SCAN relaxation in VASP, 2 runs (72 to 256 atoms): 810 to 3,369 s each on 32 vCPUs (AMD EPYC).", "r²SCAN relaxation in VASP (72 atoms): 173 s on 16 vCPUs (Intel Xeon).", "r²SCAN force constants in VASP, 2 runs (72 atoms): 647 to 2,573 s each on 16 vCPUs (AMD EPYC).", "the change in the force constants, and the supercell's stability, 4 runs: 1 to 3 s each on 4 vCPUs (AMD EPYC, Intel Xeon).", "r²SCAN force constants in VASP, 3 runs (256 atoms): 5,571 to 7,138 s each on 32 vCPUs (AMD EPYC, Intel Xeon).", "the T-matrix, and the Boltzmann equation in phono3py, 3 runs: 248 to 410 s each on 16 vCPUs (AMD EPYC, Intel Xeon).", "the scattering's phase shifts, for any resonances, 3 runs: 71 to 94 s each on 16 vCPUs (Intel Xeon).", "HSE06 relaxation in VASP, 2 runs (72 atoms): 1,268 to 2,640 s each on 16 vCPUs (AMD EPYC, Intel Xeon).", "HSE06 single point, with the orbitals' phases, in VASP (72 atoms): 1,433 s on 16 vCPUs (AMD EPYC).", "HSE06 force constants in VASP, 2 runs (72 atoms): 3,598 to 5,665 s each on 16 vCPUs (Intel Xeon).", "PBEsol relaxation in VASP (72 atoms): 191 s on 16 vCPUs (Intel Xeon).", "PBEsol force constants in VASP (72 atoms): 843 s on 16 vCPUs (AMD EPYC)."]}